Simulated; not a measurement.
{"formula": "C12H10CuN6S2", "space_group": "C2/c", "property": "magnetic ground state among collinear orders", "method": {"name": "r²SCAN+rVV10", "program": "dft", "known_error": "On insulators without a U in our tests, it told rightly whether a magnet has a net moment or is an antiferromagnet in 124 of 135, missed measured ordered moments by 0.4 μB on average, and gave an order to 9 of 22 that really have none. Its competing phases and elements may have used any of our builds. Put on one zero, their energies agreed within 0.13 meV per atom in nine of ten, but about one magnetic run in fifty ended in another state."}, "notes": ["The moments are spins alone, and a site's is that within a sphere whose radius is about 0.4 of its atom's shortest bond.", "A label such as N3 counts that element's sites, in the structure's order.", "Without a U, the gap in r²SCAN+rVV10 of a compound with moments on an open d shell can be several times too narrow."], "caution": "Some of these results are doubtful; see the notes after them.", "values": {"magnetic_order": "antiferromagnetic", "kind_of_order_is_decided_in_this_method": false, "net_moment_μB_per_formula_unit": 0.0, "site_moments_μB": {"Cu": [0.65, -0.65], "N3": [0.07, -0.07]}, "list_of_orders": [{"order": "the ground state's order (spins opposed in all of the Cu–Cu pairs at 6.03 Å and all at 7.99 Å)", "energy_meV_per_magnetic_atom": -0.3}, {"order": "spins opposed in all of the Cu–Cu pairs at 6.03 Å and half at 7.99 Å", "energy_meV_per_magnetic_atom": -0.3}, {"order": "spins opposed in half of the Cu–Cu pairs at 6.03 Å and none at 7.99 Å", "energy_meV_per_magnetic_atom": -0.2}, {"order": "spins opposed in all of the Cu–Cu pairs at 6.03 Å and none at 7.99 Å", "energy_meV_per_magnetic_atom": -0.2}, {"order": "parallel spins", "energy_meV_per_magnetic_atom": 0}]}, "structure": {"cell": {"a": 8.641, "b": 14.848, "c": 10.34, "beta": 89.66}, "sites": [["Cu", "4e", 0, 0.1042, 0.25], ["C", "8f", 0.0755, 0.2876, 0.2815], ["C", "8f", 0.1247, 0.2346, 0.6312], ["C", "8f", 0.152, 0.3614, 0.3407], ["C", "8f", 0.1609, 0.0434, 0.9077], ["C", "8f", 0.1928, 0.1512, 0.6228], ["C", "8f", 0.2143, 0.3071, 0.6713], ["N", "8f", 0.083, 0.4416, 0.3647], ["N", "8f", 0.1225, 0.015, 0.3381], ["N", "8f", 0.1419, 0.2048, 0.2877], ["H", "8f", 0.0327, 0.4478, 0.1391], ["H", "8f", 0.0062, 0.2447, 0.6012], ["H", "8f", 0.145, 0.4932, 0.402], ["H", "8f", 0.1298, 0.0943, 0.584], ["H", "8f", 0.1722, 0.3757, 0.67], ["S", "8f", 0.2176, 0.1223, 0.0046]], "relaxed_in": "r²SCAN+rVV10", "starting_structure": "a measured one from the Crystallography Open Database"}, "ground_state": {"method": "r²SCAN+rVV10", "program": "dft", "energy_above_hull_meV_per_atom": 204}, "notes_on_the_results": {"notes": ["By their coarse meshes of k-points, the list's energies can be several meV off.", "The lowest orders that were compared lie within 1 meV per magnetic atom of each other, so in this method the crystal would order only below about 10 K, if at all, unless other pairs of spins couple more strongly.", "Its volume ends 6% smaller than in the measured structure from which it began. The calculation leaves out thermal and zero-point expansion.", "The magnetic order is undecided, since the lowest states are too close to rank with confidence. One of them has a net moment of 1.0 μB per formula unit, and the values are for another. Spins are opposed in all of the Cu–Cu pairs at 6.03 Å and in all at 7.99 Å. The spins form alternating (001) layers, 5.2 Å apart. With its spins parallel, the net moment is 1.00 μB per formula unit, which counts the spin outside the spheres too.", "This is the lowest state found from ten collinear starts. The list's distances and energies, per Cu, are from rougher runs with fewer k-points, on the structure relaxed from parallel spins. With the full k-points, and relaxed only where that promised a gain, this state lies 0.3 meV per Cu below parallel spins. Relaxing this order promised next to no gain, so its structure is the one to which the parallel start relaxed. The list leaves out further states, from −0.2 up."]}}